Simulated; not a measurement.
{"material": "amorphous SiO₂/largely crystalline HfO₂ with an oxide layer of 75% Po and 25% Dy", "family": "dipole layers between amorphous silica and largely crystalline hafnia", "design": {"dopant": "Dy", "codopant": "Po", "share": 75}, "added_cations_1e14_per_cm2": {"Dy": 1.81, "Po": 5.44}, "method": "Learned potentials made this structure. NEP89 quenched the two films, and PET-MAD relaxed them, and then, with every mass set to 25 u, melted the middle of the stack at 5000 K, held it at 3200 K for 4.5 ps, cooled it to 1400 K in 9 ps and then to 100 K, and relaxed it. r²SCAN in our DFT code at 500 eV (PAW, Γ point, dipole correction) then relaxed it for up to 12 steps, towards 0.12 eV/Å. Atoms tagged 0 stayed where the potentials put them, and those tagged 2 moved as one body. The undoped stacks' and crystalline oxides' values were calculated beforehand in our DFT code, with the same PAW files. A threshold shift is the vacuum step of a blank, which is the same stack with a layer of HfO₂, less this stack's. The learned potential is poor for open 4f shells, so it melted Y in place of Dy, and only the DFT relaxation tells the two apart. There Dy is trivalent, with its 4f electrons held in the core, so their levels are left out of the gap.", "check_against_measurements": "This method missed its check: for six elements, differences between mean shifts were 0.32 V off, where 0.25 was allowed and predicting no change gives 0.44. That supports a large change's direction, and not its size. The other quantities are unchecked. Measured with Dy alone, in other stacks: about −0.25 V from a 1 nm cap, of which an unknown share reached the interface (Van Elshocht et al., Journal of Vacuum Science and Technology B 27, 209, 2009). No measured shift was compared for Po.", "limits": "There is no silicon channel, gate metal or fixed charge, and the layer was put at the interface by hand. The potentials have no explicit long-range electrostatics. PET-MAD's energies favour large dipoles more than r²SCAN's do, so it probably exaggerates differences between layers. The slab's free faces can set its gap. The melt's height is fixed by an assumed volume for each oxide, which the added thickness mostly repeats.", "note": "This is one small glass. Its step scatters from glass to glass by 0.6 to 1.2 V, depending on the layer, so only the mean of many is a prediction. A state's shares are as our DFT code divides it among the atoms, and another division would give other shares.", "caution": "Some of these results are doubtful; see the notes after them.", "zero_of_the_shifts": "The blank only adds HfO₂ to HfO₂, which should shift nothing, yet its vacuum step lies 0.26 ± 0.05 V from that of the stack with no layer, for an unknown cause. So the zero of these shifts is unsure by about that much, and those from the blank were mostly more negative than the measured ones.", "threshold_shift_of_all_cells_V": {"mean": -0.756, "standard_error": 0.068, "cells": 127, "mean_from_the_stack_with_no_layer": -0.495}, "r2SCAN": {"vacuum_step_hafnia_less_silica_eV": -0.436, "slab_gap_eV": 3.258, "highest_filled_state_shares": {"O": 0.93, "Si": 0.0, "Hf": 0.04, "Po": 0.03, "Dy": 0.0}, "lowest_empty_state_shares": {"O": 0.48, "Si": 0.01, "Hf": 0.02, "Po": 0.43, "Dy": 0.07}, "threshold_shift_V": -1.191, "largest_force_left_eV_per_angstrom": 0.41, "dopants": {"Dy": {"effective_coordination_number": 5.08, "oxygen_bond_angstrom": 2.229, "share_of_its_oxygens_on_Si": 0.45, "share_of_its_oxygens_on_Hf": 0.36}, "Po": {"effective_coordination_number": 4.03, "oxygen_bond_angstrom": 2.105, "share_of_its_oxygens_on_Si": 0.38, "share_of_its_oxygens_on_Hf": 0.38}}, "Si_O_Si_bridges": 42, "oxygens_on_one_Si": 12, "O_O_bonds": 0}, "structure_from_the_learned_potentials": {"cell_angstrom": [10.5, 10.5, 30.0], "elements": "O O O Si O Si Si Si O O O O O O Si O Si Si O O O O O O Si O Si O O Si Si Si O Si O O O Si Si O O O O O O O O Si O O O Si O Si O O O O O O Si O Si O Si O Si O Si O Si O O O O O O O Hf O O O O O O Hf Hf Hf O Hf O Hf O O Hf O O O O O O O O O O Hf O O Hf O O O O Hf O Hf Hf O O O O Hf O Hf O O Hf O O O Hf Hf O O Hf Hf Hf Hf O Hf Hf O O Hf Po Po O Po O O O O O O O Dy O Dy Po O Po O O O Po O O", "tags": "10100011111111100111100011000101010111110011101110101110000000100111000011211211212212221111122212121121122211221111222221211221111121222221222111111111111111111111111", "positions_angstrom": [[6.148, 7.509, 11.625], [4.009, 0.845, 6.062], [9.914, 3.07, 13.095], [4.506, 9.771, 6.177], [3.148, 3.468, 6.529], [2.521, 4.906, 7.126], [2.999, 5.046, 10.06], [9.21, 2.961, 9.533], [7.307, 5.493, 15.043], [9.538, 5.895, 11.55], [1.499, 1.828, 12.358], [9.621, 0.748, 11.77], [1.492, 5.4, 10.458], [3.024, 5.254, 14.304], [3.674, 9.138, 13.43], [4.399, 2.02, 8.422], [7.486, 9.611, 6.368], [4.186, 2.27, 10.032], [9.607, 2.061, 16.2], [3.582, 1.041, 10.891], [7.465, 9.83, 12.257], [7.993, 0.663, 6.227], [10.472, 0.589, 6.612], [8.596, 8.468, 5.954], [6.145, 9.157, 11.66], [6.447, 5.183, 10.235], [9.773, 7.464, 6.51], [3.448, 8.718, 5.466], [9.188, 4.302, 8.639], [2.882, 1.028, 12.366], [3.411, 1.947, 7.125], [2.323, 6.649, 13.854], [0.634, 7.739, 5.62], [10.483, 2.106, 11.922], [2.069, 1.305, 7.783], [3.75, 1.675, 13.586], [6.24, 7.968, 17.254], [9.032, 9.755, 11.865], [0.528, 6.415, 11.287], [8.072, 3.111, 10.642], [2.666, 6.396, 6.418], [0.243, 10.16, 9.007], [8.996, 8.998, 10.404], [3.191, 3.49, 10.394], [1.195, 4.021, 16.329], [9.349, 5.873, 6.437], [5.837, 9.734, 10.171], [7.138, 9.326, 17.007], [0.725, 7.813, 10.461], [8.902, 1.745, 8.505], [5.594, 2.67, 10.703], [9.834, 4.478, 7.151], [4.07, 6.02, 10.813], [6.683, 3.79, 11.026], [0.04, 2.746, 10.416], [1.863, 9.152, 7.306], [10.144, 7.732, 8.087], [6.03, 9.548, 5.596], [9.42, 3.087, 6.346], [0.948, 4.583, 7.3], [9.185, 1.55, 6.905], [3.348, 5.159, 8.483], [5.578, 6.527, 10.447], [7.209, 9.273, 7.931], [2.166, 7.961, 6.192], [6.864, 4.158, 12.598], [10.271, 8.654, 9.452], [9.81, 8.951, 13.013], [1.078, 0.036, 7.667], [4.611, 9.432, 7.775], [5.838, 8.989, 8.729], [5.655, 7.423, 9.118], [8.45, 2.644, 18.623], [3.39, 9.812, 18.969], [1.704, 4.173, 24.482], [3.081, 4.222, 20.862], [8.333, 7.455, 20.205], [4.143, 0.664, 24.532], [6.972, 6.122, 17.048], [0.447, 2.647, 18.933], [1.739, 2.427, 22.525], [8.323, 4.195, 20.773], [1.703, 0.673, 24.478], [6.956, 7.668, 24.483], [0.144, 9.575, 15.89], [5.581, 4.168, 23.009], [0.333, 4.17, 23.006], [8.249, 5.916, 24.106], [0.533, 4.2, 20.876], [7.155, 2.437, 20.368], [3.558, 7.597, 17.408], [1.843, 5.903, 20.382], [5.586, 5.906, 18.834], [4.146, 4.166, 24.533], [5.58, 0.666, 23.01], [9.394, 0.669, 24.534], [1.735, 7.372, 15.205], [1.741, 9.418, 22.524], [7.794, 9.292, 15.495], [9.397, 4.168, 24.532], [1.086, 8.514, 18.335], [0.592, 7.512, 20.918], [9.712, 2.421, 22.716], [1.178, 0.671, 20.809], [8.042, 5.367, 18.538], [8.247, 9.416, 24.108], [9.717, 9.421, 22.719], [4.464, 2.416, 22.719], [7.806, 9.483, 20.403], [3.411, 2.191, 19.288], [6.991, 5.919, 22.523], [9.715, 5.919, 22.713], [5.985, 9.522, 19.392], [4.454, 4.014, 19.385], [5.747, 7.452, 20.896], [9.634, 4.223, 19.285], [8.246, 2.418, 24.109], [4.466, 9.415, 22.716], [6.992, 9.413, 22.525], [6.956, 4.17, 24.479], [1.705, 7.667, 24.476], [4.896, 0.765, 18.794], [1.742, 5.915, 22.52], [9.772, 7.715, 18.724], [2.92, 5.158, 18.643], [4.466, 5.916, 22.716], [0.33, 0.672, 23.009], [3.78, 9.576, 14.983], [5.623, 1.057, 20.781], [5.787, 4.178, 20.891], [1.539, 9.228, 20.234], [1.83, 2.528, 20.442], [9.397, 7.666, 24.529], [8.339, 0.85, 20.543], [0.333, 7.667, 23.004], [5.584, 7.666, 23.009], [2.997, 5.915, 24.105], [2.996, 2.418, 24.107], [4.146, 7.665, 24.533], [7.034, 5.89, 20.399], [2.997, 9.415, 24.107], [6.989, 2.417, 22.526], [6.953, 0.667, 24.479], [4.671, 7.965, 19.167], [5.391, 4.77, 14.33], [5.105, 0.963, 15.146], [5.843, 2.648, 18.73], [9.795, 1.108, 18.062], [3.508, 7.56, 13.217], [0.278, 5.895, 18.907], [1.116, 6.472, 12.816], [2.505, 9.974, 12.692], [6.192, 0.154, 17.085], [5.051, 9.616, 12.74], [8.855, 7.132, 16.918], [2.318, 9.428, 16.757], [3.039, 7.571, 20.297], [8.823, 4.848, 13.244], [2.812, 5.814, 16.661], [3.895, 1.192, 16.697], [1.038, 2.252, 15.509], [4.97, 5.416, 16.303], [5.75, 3.017, 15.174], [9.928, 9.436, 19.907], [9.542, 8.231, 15.011], [1.343, 0.981, 17.139], [8.269, 9.392, 18.174]]}, "structure_after_r2SCAN": {"cell_angstrom": [10.5, 10.5, 30.0], "elements": "O O O Si O Si Si Si O O O O O O Si O Si Si O O O O O O Si O Si O O Si Si Si O Si O O O Si Si O O O O O O O O Si O O O Si O Si O O O O O O Si O Si O Si O Si O Si O Si O O O O O O O Hf O O O O O O Hf Hf Hf O Hf O Hf O O Hf O O O O O O O O O O Hf O O Hf O O O O Hf O Hf Hf O O O O Hf O Hf O O Hf O O O Hf Hf O O Hf Hf Hf Hf O Hf Hf O O Hf Po Po O Po O O O O O O O Dy O Dy Po O Po O O O Po O O", "tags": "10100011111111100111100011000101010111110011101110101110000000100111000011211211212212221111122212121121122211221111222221211221111121222221222111111111111111111111111", "positions_angstrom": [[6.244, 7.453, 11.588], [4.009, 0.845, 6.062], [9.84, 3.115, 12.994], [4.506, 9.771, 6.177], [3.148, 3.468, 6.529], [2.521, 4.906, 7.126], [3.023, 5.053, 10.062], [9.219, 2.955, 9.53], [7.212, 5.176, 14.982], [9.437, 5.825, 11.311], [1.518, 1.915, 12.411], [9.672, 0.703, 11.854], [1.53, 5.428, 10.472], [3.001, 5.249, 14.28], [3.506, 9.008, 13.266], [4.399, 2.02, 8.422], [7.486, 9.611, 6.368], [4.176, 2.268, 10.025], [10.151, 2.082, 16.277], [3.541, 1.04, 10.859], [7.419, 9.834, 12.267], [7.993, 0.663, 6.227], [10.472, 0.589, 6.612], [8.596, 8.468, 5.954], [6.146, 9.099, 11.633], [6.466, 5.136, 10.141], [9.773, 7.464, 6.51], [3.448, 8.718, 5.466], [9.188, 4.302, 8.639], [2.867, 1.046, 12.346], [3.411, 1.947, 7.125], [2.142, 6.53, 13.804], [0.634, 7.739, 5.62], [10.485, 2.102, 11.932], [2.069, 1.305, 7.783], [3.838, 1.581, 13.548], [6.317, 7.666, 17.022], [9.003, 9.739, 11.878], [0.441, 6.356, 11.241], [8.065, 3.068, 10.622], [2.666, 6.396, 6.418], [0.243, 10.16, 9.007], [8.96, 9.034, 10.386], [3.195, 3.496, 10.396], [2.263, 3.439, 16.616], [9.349, 5.873, 6.437], [5.842, 9.729, 10.165], [7.142, 9.066, 16.911], [0.673, 7.797, 10.49], [8.902, 1.745, 8.505], [5.583, 2.645, 10.708], [9.834, 4.478, 7.151], [4.128, 5.987, 10.806], [6.684, 3.768, 10.981], [0.05, 2.686, 10.397], [1.863, 9.152, 7.306], [10.144, 7.732, 8.087], [6.03, 9.548, 5.596], [9.42, 3.087, 6.346], [0.948, 4.583, 7.3], [9.185, 1.55, 6.905], [3.348, 5.159, 8.483], [5.629, 6.488, 10.416], [7.209, 9.273, 7.931], [2.166, 7.961, 6.192], [6.835, 4.194, 12.539], [10.247, 8.659, 9.46], [9.729, 8.825, 12.972], [1.078, 0.036, 7.667], [4.611, 9.432, 7.775], [5.838, 8.989, 8.729], [5.655, 7.423, 9.118], [8.481, 2.376, 18.487], [3.415, 9.469, 18.877], [1.75, 3.843, 24.375], [3.118, 3.888, 20.726], [8.384, 7.192, 20.159], [4.189, 0.334, 24.425], [7.012, 5.834, 16.98], [0.463, 2.291, 18.904], [1.785, 2.096, 22.418], [8.36, 3.882, 20.67], [1.749, 0.343, 24.371], [7.002, 7.337, 24.376], [0.141, 9.515, 15.861], [5.627, 3.837, 22.902], [0.379, 3.84, 22.899], [8.295, 5.586, 23.999], [0.581, 3.889, 20.774], [7.214, 2.132, 20.253], [3.716, 7.34, 17.233], [1.888, 5.59, 20.285], [5.714, 5.632, 18.707], [4.192, 3.836, 24.426], [5.626, 0.335, 22.903], [9.44, 0.339, 24.427], [1.586, 7.266, 15.148], [1.787, 9.088, 22.417], [7.825, 9.173, 15.417], [9.443, 3.838, 24.425], [1.148, 8.044, 18.209], [0.599, 7.182, 20.778], [9.758, 2.091, 22.609], [1.234, 0.333, 20.724], [8.194, 5.186, 18.462], [8.293, 9.086, 24.001], [9.763, 9.091, 22.612], [4.51, 2.086, 22.612], [7.823, 9.195, 20.283], [3.459, 1.851, 19.219], [7.037, 5.588, 22.416], [9.761, 5.588, 22.606], [6.0, 9.157, 19.262], [4.482, 3.689, 19.267], [5.777, 7.111, 20.794], [9.683, 3.9, 19.203], [8.292, 2.088, 24.002], [4.512, 9.085, 22.609], [7.038, 9.082, 22.418], [7.002, 3.84, 24.372], [1.751, 7.336, 24.369], [4.917, 0.426, 18.781], [1.788, 5.584, 22.413], [9.813, 7.339, 18.642], [3.108, 5.067, 18.598], [4.512, 5.586, 22.609], [0.376, 0.341, 22.902], [3.7, 9.32, 14.835], [5.696, 0.685, 20.676], [5.824, 3.87, 20.748], [1.565, 8.913, 20.118], [1.867, 2.187, 20.363], [9.443, 7.336, 24.422], [8.398, 0.547, 20.392], [0.379, 7.337, 22.897], [5.63, 7.335, 22.902], [3.043, 5.585, 23.998], [3.042, 2.087, 24.0], [4.192, 7.335, 24.426], [7.103, 5.6, 20.318], [3.043, 9.084, 24.0], [7.035, 2.086, 22.419], [6.999, 0.336, 24.372], [4.667, 7.615, 19.098], [5.41, 4.294, 14.375], [5.168, 0.606, 15.025], [5.877, 2.29, 18.633], [9.847, 0.841, 17.909], [3.105, 7.502, 12.929], [0.373, 5.521, 18.762], [0.836, 6.22, 12.863], [2.416, 10.011, 12.633], [6.112, -0.15, 16.973], [4.936, 9.43, 12.631], [8.937, 6.87, 16.75], [2.33, 9.037, 16.69], [3.067, 7.285, 20.247], [8.845, 4.897, 13.134], [2.833, 5.554, 16.612], [3.829, 0.919, 16.465], [1.654, 1.796, 15.775], [4.935, 4.992, 16.296], [5.972, 2.566, 15.156], [10.017, 9.15, 19.692], [9.59, 8.132, 14.977], [1.493, 0.536, 17.37], [8.263, 9.111, 18.078]]}, "notes_on_the_results": {"known_limit": "Where our DFT code holds a lanthanide's 4f shell in the core, it uses pslibrary's PAW files with an added f projector. That projector was set by agreement with VASP, so a repeat in VASP isn't wholly independent. "}, "run_times": ["melt and quench of 2 cells with the learned potential PET-MAD, 64 runs (167 atoms): 2,096 to 4,806 s each on 4 vCPUs (AMD EPYC, Intel Xeon).", "r²SCAN relaxation in our DFT code, 128 runs (167 atoms): 538 to 2,374 s each on 16 vCPUs (AMD EPYC, Intel Xeon).", "HSE06 single point in our DFT code, 4 runs (167 atoms): 766 to 1,958 s each on 16 vCPUs (AMD EPYC, Intel Xeon)."]}